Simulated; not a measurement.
{"property": "capture of carriers at a defect's level", "host": "monoclinic HfO₂", "formula": "HfO2", "space_group": "P2_1/c", "defect": "C on a site of O next to C on a site of O", "symbol": "C_O–C_O", "level": "(+2/+1)", "lies_on": "site 2 of O's 2 kinds (3 Hf at a mean 2.08 Å in the crystal) and site 2 of O's 2 kinds (3 Hf at a mean 2.08 Å in the crystal)", "series": ["Capture at the levels of C_O–C_O in monoclinic HfO₂", "Capture at the (+2/+1) level of C_O in monoclinic HfO₂, alone and with a neighbouring defect"], "method": "Every value is calculated by DFT, and not measured, in our plane-wave PAW DFT code. Each is under its method's name: the screened hybrid HSE06; DD-r²SCAN, which is r²SCAN with a share of 1/ε∞ = 0.22 of unscreened exact exchange; the middle-range hybrid HISS; or plain r²SCAN, whose gap is too narrow. The cell has 144 sites, on r²SCAN's lattice, with one mean-value k-point and smooth cutoffs centred on 510 eV (HSE06 and HISS) and 540 eV (DD-r²SCAN and r²SCAN). Each charge's start came from a search of many sites, shapes and spins in r²SCAN and HSE06, on an earlier build. HSE06 relaxed those starts. To find two states that a downhill path joins, one charge's structure is then given the other charge and relaxed. Each method relaxed both states at those spins, and followed each along the line through the minima, with closed shells kept unpolarised. Lower electronic states were searched for at both minima's structures, and not at the other points. The points take a looser SCF tolerance than the default, which moved a test's energy by under 0.2 meV. Where the carrier leaves its orbital on the defect, the difference of the two curves is extended as a straight line. Levels have Kumagai and Oba's correction (Phys. Rev. B 89, 195205), and count from that method's own band edges. The ions beyond the cell are added, as a second vibration that a point charge displaces, to the relaxation energies, Huang–Rhys factors, light, barriers and cross-sections. Cross-sections follow Alkauskas, Yan and Van de Walle (Phys. Rev. B 90, 075202), on each method's anharmonic curves. All take HSE06's electron–phonon coupling with the bands within 26 meV of the edge, uncorrected for the cell's charge, and a point charge's Sommerfeld factor at HSE06's harmonic mean mass. That analysis is by our own code. There is no spin–orbit coupling, dispersion term, vibrational entropy or narrowing of the gap by vibrations.", "lab_check": {"result": "This kind missed most of the marks that were set before it was compared with measurements. Only its levels passed. The figures are HSE06's, mostly for Si, Ge and GaN, and no gate oxide or silicon nitride was checked.", "levels": "Passed in HSE06 and DD-r²SCAN, and missed in the other two. 55 of 57 were found, and missed by 0.13 eV on average (10% of the gap), and by up to 0.67. DD-r²SCAN's missed by 0.13, HISS's by 0.18 and r²SCAN's by 0.28. Differences within a host missed by 0.14 eV, which is 90% of their mean size, though those over 0.2 eV had the right sign in 93% of pairs. The only three in oxides (Ga₂O₃ and ZnO) were all about 0.4 eV too shallow (34 to 71% of their depth). HSE06's gaps of GaN and AlN are 8% too narrow, and the other hybrids' 5 to 16% too wide. Oxides' gaps may be further off.", "relaxation_energies": "Missed. 20 were too large by 0.17 eV on average (53% of the measured mean), as an offset and not a factor, and the other hybrids' were larger still. In GaN about 0.07 eV of that comes from how the measured ones are defined. Changes within a host were good to 28%, and those over 0.1 eV had the right sign in 96% of pairs. Ten phonon energies were 37% too low, largely as they leave out the ions beyond the cell.", "light": "Missed. All 16 energies were too low, by 0.45 eV on average (17%; DD-r²SCAN's missed by 12% and HISS's by 11%) and by up to 1.3 in ZnO, though changes over 0.2 eV within a host all had the right sign. Ten widths in GaN were within 11% on average, but their order was unreliable.", "cross_sections": "Missed badly. 30 of 44 got a value. The 16 that release under three times their relaxation energy were off by a median factor of 10, and by up to 10⁵. The other 14 were off by a median factor of about 6,000, and by up to 10¹⁰ or more, nearly all too low, as were all 7 at attractive centres.", "barriers": "Missed. The cross-sections' own had a value for only 11, which missed by 0.02 eV on average, or as much as their size. Of the 16 classical barriers on the curves, 8 were under 0.1 eV, and the rest were 0.12 to 2.3 eV. So a high barrier or a small cross-section here doesn't show that the real capture is slow."}, "known_error": "A random sample, of 69 levels of 25 defects, was repeated in HSE06 in a cell about twice as large, at one k-point. In gaps over 2 eV the levels moved by 0.3% of the gap on average, the relaxation energies by 1.5% of their mean and the barriers by 5% of theirs. In narrower gaps those were 1.3%, 7% and 27%, the last mostly in a few cases. Cross-sections typically moved under twofold, but at worst by over 10⁵ (in Ge). By the later, fuller set of those repeats, about one in nine distances between the minima, and one in seven Huang–Rhys factors, moved by 10% or more. Searching 26 crossings in all coordinates changed their barriers by about 20% of their mean, and lowered 5 by over 0.1 eV. In a small cell, VASP's HSE06 repeated 172 sums of the two relaxation energies to 0.3% of their mean in the wider gaps, and to 0.5% in the narrower. In one more it ended in another electronic state, and was 55% higher. A barrier that rests on an extended curve is rough. Searching 61 defects again, with three times the random moves, found a lower state at 7 of their 183 stable charges (4%).", "definitions": "Q is the mass-weighted distance along the straight line from the higher charge's minimum (x = 0) to the lower's (x = 1). A charge's relaxation energy is its energy at the other's structure above its own minimum. Its phonon energy is from the cell's curvature along Q about that minimum, and its Huang–Rhys factor counts the phonons in its relaxation. A barrier on the curves is the least classical energy at which the two states meet, with the carrier at its band's edge. Tunnelling or a crossing off the line can make a real activation energy far lower, and a repulsive centre's field adds to it. Marcus's is (released − λ)²/4λ, for the mean relaxation energy λ, where the two are within twofold. A capture is inverted if it releases more than the final charge's relaxation energy. Light's energies are vertical ones, between the level and that band's edge. They're given where they lie in the gap and both charges keep the carrier on the defect, and don't show that it glows. A width is at half height, for a Gaussian. It takes one vibration along the line for all those in the cell, and so is narrower than they would give wherever soft and stiff ones both take part. A cross-section is for direct capture by many phonons alone, into one final structure, and is the coefficient over √(3kT/m), with the density-of-states mass. It leaves out capture through excited or hydrogen-like states, other vibrations, Auger capture and light, so a real one can be far larger. The carrier is taken to be in its band, though many oxides trap holes by themselves. A host's atom between the sites, with an empty site beside it, has sometimes just swung aside by about 1 Å, with its bonds whole. A small v is a vacancy.", "notes_with_values_in_HSE06_unless_they_name_another_method": ["In this host HSE06 traps a hole with no defect, about 0.11 eV from its band's edge. So a defect binds one only by as much as its level is deeper than that."], "band_gap_eV": {"HSE06": 5.72, "DD-r²SCAN": 6.58, "HISS": 6.58, "r²SCAN": 4.59}, "level_above_valence_band_eV": {"HSE06": 3.55, "DD-r²SCAN": 3.99, "HISS": 4.18, "r²SCAN": 2.76}, "distance_between_the_minima_u½Å": {"HSE06": 2.31, "DD-r²SCAN": 2.31, "HISS": 2.32, "r²SCAN": 2.24}, "longest_move_of_an_atom_Å": {"HSE06": 0.13, "DD-r²SCAN": 0.13, "HISS": 0.13, "r²SCAN": 0.12}, "part_of_each_relaxation_energy_from_ions_beyond_the_cell_eV": 0.28, "states": [{"charge": 2, "net_spin_μB": 0, "structure_in_HSE06": "One C lies between the sites, with 1 C at 1.24 Å, 4 Hf at 2.34 to 3.00 Å and 6 O at 2.56 to 2.98 Å. One C lies 0.91 Å from a 3-fold site of O, with 1 C at 1.24 Å, 4 Hf at 2.35 to 2.99 Å and 7 O at 2.60 to 2.97 Å. Those two atoms are 1.24 Å apart. Only an atom's twelve nearest neighbours are counted, and others may be as near as the last.", "relaxation_energy_eV": {"HSE06": 0.95, "DD-r²SCAN": 0.99, "HISS": 1.03, "r²SCAN": 0.89}, "phonon_energy_meV": {"HSE06": 32, "DD-r²SCAN": 33, "HISS": 34, "r²SCAN": 32}, "Huang_Rhys_factor": {"HSE06": 24.0, "DD-r²SCAN": 25.0, "HISS": 25.0, "r²SCAN": 22.0}}, {"charge": 1, "net_spin_μB": 1, "structure_in_HSE06": "One C lies 0.88 Å from a 3-fold site of O, with 1 C at 1.29 Å, 3 Hf at 2.22 to 2.66 Å and 5 O at 2.64 to 2.87 Å. One C lies 0.94 Å from a 3-fold site of O, with 1 C at 1.29 Å, 3 Hf at 2.29 to 2.62 Å and 5 O at 2.63 to 2.92 Å. Those two atoms are 1.29 Å apart.", "relaxation_energy_eV": {"HSE06": 0.92, "DD-r²SCAN": 0.96, "HISS": 0.99, "r²SCAN": 0.86}, "phonon_energy_meV": {"HSE06": 32, "DD-r²SCAN": 33, "HISS": 34, "r²SCAN": 32}, "Huang_Rhys_factor": {"HSE06": 23.0, "DD-r²SCAN": 24.0, "HISS": 24.0, "r²SCAN": 22.0}}], "electron_capture": {"reaction": "C_O–C_O(+2) + e⁻ → C_O–C_O(+1)", "centre": "attractive", "energy_released_eV": {"HSE06": 2.17, "DD-r²SCAN": 2.59, "HISS": 2.4, "r²SCAN": 1.83}, "barrier_rests_on_an_extended_curve_in": "r²SCAN", "Marcus's_barrier_eV": {"HSE06": 0.4, "DD-r²SCAN": 0.67, "HISS": 0.48, "r²SCAN": 0.26}, "emitted_light_eV": {"HSE06": 1.24, "DD-r²SCAN": 1.63, "HISS": 1.41, "r²SCAN": 0.97}, "its_width_at_0_K_eV": {"HSE06": 0.48, "DD-r²SCAN": 0.49, "HISS": 0.5, "r²SCAN": 0.47}, "absorbed_light_that_frees_the_carrier_eV": {"HSE06": 3.12, "DD-r²SCAN": 3.58, "HISS": 3.43, "r²SCAN": 2.72}, "doubts_on_the_cross_section": "An attractive centre often captures much faster through its hydrogen-like states.", "direct_multiphonon_cross_section_at_300_K_cm²": {"HSE06": 9.2e-18, "DD-r²SCAN": 2.5e-20, "HISS": 1.4e-18, "r²SCAN": 2.6e-16}, "its_range_among_the_hybrids_in_decades": 2.6, "in_HSE06": {"coupling_eV_per_u½Å": 0.024, "coupling_taken_at": "C_O–C_O(+1)", "Sommerfeld_factor_at_300_K": 21.0, "coefficient_at_300_K_cm³_per_s": 8.6e-11, "cross_section_cm²": {"150 K": 3.5e-18, "450 K": 3.2e-17}, "its_activation_energy_near_300_K_eV": 0.07}}, "hole_capture": {"reaction": "C_O–C_O(+1) + h⁺ → C_O–C_O(+2)", "centre": "repulsive", "energy_released_eV": {"HSE06": 3.55, "DD-r²SCAN": 3.99, "HISS": 4.18, "r²SCAN": 2.76}, "Marcus's_barrier_eV": {"HSE06": 1.82, "DD-r²SCAN": 2.34, "HISS": 2.48, "r²SCAN": 1.0}, "emitted_light_eV": {"HSE06": 2.6, "DD-r²SCAN": 3.0, "HISS": 3.14, "r²SCAN": 1.86}, "its_width_at_0_K_eV": {"HSE06": 0.5, "DD-r²SCAN": 0.51, "HISS": 0.52, "r²SCAN": 0.49}, "absorbed_light_that_frees_the_carrier_eV": {"HSE06": 4.47, "DD-r²SCAN": 4.95, "HISS": 5.17, "r²SCAN": 3.62}, "doubts_on_the_cross_section": "In HSE06 the capture releases over three times its relaxation energy, where one vibration gives far too little, and other routes usually take over.", "direct_multiphonon_cross_section_at_300_K_cm²": {"HSE06": "under 1e-24", "DD-r²SCAN": "under 1e-24", "HISS": "under 1e-24", "r²SCAN": "under 1e-24"}, "in_HSE06": {"coupling_eV_per_u½Å": 0.0041, "coupling_taken_at": "C_O–C_O(+2)", "Sommerfeld_factor_at_300_K": 0.0014}}, "agreement_between_methods": {"the_level_lies": {"in the gap's upper half": "HSE06, DD-r²SCAN, HISS and r²SCAN"}, "the_lower_barrier_on_the_curves_is": {"the electron's": "HSE06, DD-r²SCAN, HISS and r²SCAN"}, "the_electron's_capture_is": {"inverted": "HSE06, DD-r²SCAN, HISS and r²SCAN"}, "the_hole's_capture_is": {"inverted": "HSE06, DD-r²SCAN, HISS and r²SCAN"}, "range_of_λ_among_the_hybrids_as_percent_of_its_mean": 8}, "atoms_in_HSE06": {"orbital_that_takes_the_carrier": "By Löwdin's projections at x = 0.5 and one k-point, which can make like atoms differ, it has 22% on Hf1 (mostly d), 21% on C1 (mostly p), 21% on C2 (mostly p), 7% on Hf2 (mostly d) and 6% on Hf3 (mostly d), and 1% on the half of the atoms that is furthest from the defect.", "bonds_and_near_distances_that_change_most_Å_from_+2_to_+1": ["Hf1–C1 2.344 → 2.217", "Hf5–C1 2.773 → 2.665", "Hf6–C1 3.003 → 3.086", "Hf3–C1 2.402 → 2.328", "O7–Hf1 2.023 → 2.096", "Hf4–C2 2.691 → 2.623"], "columns": "atom | place at x = 0, in Å from the defect's middle | move to x = 1, in Å | moments at x = 0 and 1, in μB | Bader charges likewise", "nearest_atoms": ["C1 | -0.10 0.59 -0.17 | -0.08 0.10 0.03 | 0.00 0.21 | -0.67 -0.84", "C2 | 0.10 -0.59 0.17 | 0.04 0.07 0.03 | 0.00 0.21 | -0.70 -0.91", "Hf1 | -2.16 -0.15 0.67 | 0.07 0.01 -0.06 | 0.00 0.21 | 2.67 2.57", "Hf2 | 1.14 -2.74 0.06 | -0.02 0.08 0.01 | 0.00 0.07 | 2.74 2.71", "Hf3 | 1.23 2.56 0.15 | -0.03 -0.02 -0.02 | 0.00 0.07 | 2.72 2.69", "O1 | 2.26 1.00 -1.08 | 0.02 -0.02 -0.01 | 0.00 0.01 | -1.40 -1.40", "O2 | 0.42 -2.15 -1.88 | -0.01 0.03 0.02 | 0.00 0.00 | -1.35 -1.35", "O3 | -0.19 0.61 -2.78 | 0.00 -0.01 0.00 | 0.00 0.00 | -1.35 -1.35", "O4 | 1.81 1.10 1.61 | 0.01 0.00 0.00 | 0.00 0.00 | -1.40 -1.40", "Hf4 | 0.68 -0.42 2.79 | -0.02 0.00 -0.02 | 0.00 0.02 | 2.76 2.74", "O5 | 2.06 -1.62 1.74 | 0.04 0.00 0.02 | 0.00 0.01 | -1.41 -1.41", "O6 | -1.11 0.55 2.38 | -0.02 -0.03 0.08 | 0.00 0.01 | -1.38 -1.38", "Hf5 | -1.39 2.11 -2.10 | 0.00 -0.03 0.04 | 0.00 0.01 | 2.76 2.75", "Hf6 | 1.51 -0.50 -2.46 | 0.00 0.01 0.02 | 0.00 0.01 | 2.79 2.78", "O7 | -2.93 -1.64 1.81 | 0.01 -0.02 -0.01 | 0.00 0.01 | -1.39 -1.40"]}, "curves_in_HSE06": {"columns": "x | Q in u½Å | the cell's energy in eV above its own minimum, of C_O–C_O(+2) | of C_O–C_O(+1). Brackets mark a point that the curve leaves out, as one charge's electrons are changing their state there or before it, and a dash one that wasn't obtained.", "points": ["-2.02 | -4.66 | 2.591 | –", "-1.47 | -3.39 | 1.394 | (3.291)", "-0.96 | -2.20 | 0.596 | 2.285", "-0.46 | -1.06 | 0.138 | 1.321", "0.00 | 0.00 | 0.000 | 0.637", "0.25 | 0.58 | 0.042 | 0.362", "0.50 | 1.15 | 0.167 | 0.162", "0.75 | 1.73 | 0.377 | 0.041", "1.00 | 2.31 | 0.671 | 0.000", "1.46 | 3.37 | 1.435 | 0.143", "1.95 | 4.49 | 2.533 | 0.602", "2.96 | 6.83 | 5.749 | 2.596"]}, "host_crystal": {"primitive_cell_Å": ["5.1136 0.0000 -0.0068", "0.0000 5.1816 0.0000", "-0.8647 0.0000 5.2237"], "supercell_matrix": [[-1, 2, -1], [1, 2, 1], [2, -1, -1]], "nearest_image_Å": 12.4, "means_over_directions_in_r²SCAN": {"optical_permittivity": 4.55, "static_permittivity": 17.6, "mean_longitudinal_optical_phonon_meV": 83}, "masses_of_one_band_and_valley_in_HSE06": {"electron": {"density_of_states": 1.6, "harmonic_mean": 1.3}, "hole": {"density_of_states": 3.1, "harmonic_mean": 2.7}}}, "run_times": ["HSE06 relaxation and search for lower electronic states in our DFT code, 3 runs (144 atoms): 29 to 57 s each on one H100.", "HSE06 in our DFT code: both charges' relaxations, the points of both curves, and the searches for lower electronic states (144 atoms): 222 s on one H100.", "HSE06 relaxation of the perfect supercell, and band edges in the primitive cell, in our DFT code (144 atoms): 19 s on one H200.", "HSE06 electron–phonon couplings with the band edges in our DFT code (144 atoms): 153 s on one H100.", "DD-r²SCAN in our DFT code: both charges' relaxations, the points of both curves, and the searches for lower electronic states (144 atoms): 290 s on one H100.", "DD-r²SCAN relaxation of the perfect supercell, and band edges in the primitive cell, in our DFT code (144 atoms): 17 s on one H200.", "HISS in our DFT code: both charges' relaxations, the points of both curves, and the searches for lower electronic states (144 atoms): 312 s on one H100.", "HISS relaxation of the perfect supercell, and band edges in the primitive cell, in our DFT code (144 atoms): 49 s on one H200.", "r²SCAN in our DFT code: both charges' relaxations, the points of both curves, and the searches for lower electronic states (144 atoms): 1,364 s on 32 vCPUs (AMD EPYC 9755).", "r²SCAN relaxation of the perfect supercell, and band edges in the primitive cell, in our DFT code (144 atoms): 20 s on 32 vCPUs (AMD EPYC)."]}